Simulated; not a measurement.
{"formula": "La3RhSi3", "space_group": "C2/m", "property": "band gap", "method": {"name": "HSE06, without phonons or spin–orbit coupling", "program": "dft", "known_error": "In our tests HSE06 closed several narrow gaps, of up to 0.3 eV, and an optical one of 0.75 eV. A zero can also be false where the real crystal has a lower symmetry."}, "caution": "The crystal's structure or ground state is in some doubt; see the notes after the results.", "values": {"band_gap_eV": 0.0}, "structure": {"cell": {"a": 11.452, "b": 4.355, "c": 14.138, "beta": 108.87}, "sites": [["La", "4i", 0.0241, 0, 0.3881], ["La", "4i", 0.1111, 0, 0.9219], ["La", "4i", 0.2429, 0, 0.2276], ["Rh", "4i", 0.2621, 0, 0.6145], ["Si", "4i", 0.3168, 0, 0.459], ["Si", "4i", 0.4081, 0, 0.9256], ["Si", "4i", 0.4547, 0, 0.7666]], "relaxed_in": "r²SCAN", "starting_structure": "a calculated one from the Alexandria database"}, "ground_state": {"method": "r²SCAN", "program": "dft", "energy_above_hull_meV_per_atom": 55, "band_gap_eV": 0.0, "magnetic_order": "antiferromagnetic", "kind_of_order_is_decided_in_this_method": false}, "notes_on_the_results": {"notes": ["The remaining notes are on the crystal's structure and ground state.", "Another structure of this formula, one built by analogy in space group C2/m too but with its atoms arranged differently, lies 8 meV per atom below the crystal.", "The magnetic order is undecided, since the lowest states are too close to rank with confidence. DFT often gives a metal weak moments that the real one lacks, so this one's may not be real."]}, "run_times": {"this_property": ["HSE06 single point with band energies (28 atoms, 20 k-points, bands at 9 k-points, spin-polarised): 3.2 min on 32 vCPUs (Intel Xeon)."]}}